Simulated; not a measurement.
{"formula": "MnRhPdSn", "space_group": "I-4m2", "property": "altermagnetism and spin splitting", "method": {"name": "r²SCAN", "program": "dft", "known_error": "Its classing of a given order agreed with a second analysis for all 137 antiferromagnets in our tests, so it is as sure as the calculated order and structure."}, "notes": ["These values belong to the calculated collinear order, which may well not be the real one, and another order would have others.", "In the calculated order, spins are opposed in half of the Mn–Mn pairs at 4.41 Å and in all at 4.60 Å. The real crystal's pattern can be another.", "The values leave out spin–orbit coupling.", "The remaining notes are on the crystal's structure and ground state.", "r²SCAN can give a metal moments that are too large, or that the real one lacks, and can choose the wrong order."], "caution": "The crystal's structure or ground state is in some doubt; see the notes after the results.", "values": {"is_altermagnet": false, "largest_spin_moment_within_a_sphere_μB": 4.12}, "structure": {"cell": {"a": 4.598, "c": 5.972}, "sites": [["Mn", "2a", 0, 0, 0], ["Rh", "2c", 0, 0.5, 0.25], ["Pd", "2d", 0, 0.5, 0.75], ["Sn", "2b", 0, 0, 0.5]], "relaxed_in": "r²SCAN", "starting_structure": "a calculated one from the Alexandria database"}, "ground_state": {"method": "r²SCAN", "program": "dft", "energy_above_hull_meV_per_atom": 43, "magnetic_order": "antiferromagnetic", "kind_of_order_is_decided_in_this_method": false}, "notes_on_the_results": {"notes": ["It isn't an altermagnet, since a translation takes one spin's atoms to the other's, which makes the two spins' bands the same at every k-point. None of the orders that were searched is one.", "The remaining notes are on the crystal's structure and ground state.", "The crystal's relaxation began in space group F-43m with 4 atoms in the primitive cell, and didn't keep that symmetry.", "The magnetic order is undecided, since the lowest states are too close to rank with confidence.", "Against the structure on which the magnetic orders were first compared, the lowest one's relaxation strains the crystal by up to 5.7%."]}}